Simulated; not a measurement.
{"formula": "Mn2Sb2O7", "space_group": "Fd-3m", "property": "effective masses", "method": {"name": "r²SCAN+U without spin–orbit coupling or phonons, as the bare bands' conductivity masses, averaged over each edge's carriers at 300 K", "program": "The DFT code and BoltzTraP2 26.3.1"}, "notes": ["The distance to the next band is the least at one k-point, among the states within 0.1 eV of the edge.", "The masses are averaged over magnetic domains.", "The moments are held in their order, which a real crystal may have lost at 300 K. Another order, even of nearly the same energy, can halve or double a heavy mass.", "These masses can depend strongly on the U, and with the same U two codes differed by a quarter in one of our tests. Real carriers in such a crystal may hop as small polarons, which are left out.", "The remaining notes are on the crystal's structure and ground state.", "A real form can lie above another if it is made at high pressure or temperature. DFT can also misrank two forms, as r²SCAN puts rutile above anatase, and hcp Co above bcc.", "In our tests on oxides of divalent Mn or Ni, the gap in r²SCAN with a U was mostly too narrow, by up to 1.8 eV.", "r²SCAN+U can choose the wrong magnetic order, or give one to a crystal that really has none."], "caution": "Some of these results are doubtful; see the notes after them.", "structure": {"origin_choice": 2, "cell": {"a": 10.164}, "sites": [["Mn", "16c", 0, 0, 0], ["Sb", "16d", 0.5, 0.5, 0.5], ["O", "8a", 0.125, 0.125, 0.125], ["O", "48f", 0.4235, 0.125, 0.125]], "relaxed_in": "r²SCAN+U (U = 1.7 eV on Mn)", "starting_structure": "a calculated one from the Materials Project"}, "values": {"electron_mass_mₑ": 0.32, "electron_density_of_states_mass_mₑ": 0.31, "effective_density_of_conduction_states_at_300_K_per_cm3": 4.4e+18, "distance_to_the_next_conduction_band_of_its_spin_eV": 1.79, "hole_mass_mₑ": 14, "hole_density_of_states_mass_mₑ": 7.1, "effective_density_of_valence_states_at_300_K_per_cm3": 4.7e+20, "distance_to_the_next_valence_band_of_its_spin_eV": 0.0}, "ground_state": {"method": "r²SCAN+U", "program": "dft", "energy_above_hull_meV_per_atom": 33, "magnetic_order": "antiferromagnetic"}, "notes_on_the_results": {"notes": ["The gap of these bands, 0.85 eV, is well under HSE06's, 1.68, so their edges may be other states than the real ones, or have other shapes.", "The magnetic cell is twice as large as the crystal's primitive cell. That folds the bands, so the next band can be the same one, brought from another wavevector.", "The remaining notes are on the crystal's structure and ground state.", "Another structure of this formula, a measured one (COD 8104321) in space group P3_121, lies 12 meV per atom below the crystal."], "on_the_method": {"known_error": "We have no test on magnets or on bands as narrow as its holes', whose masses depend strongly on the functional and the U, and whose real carriers often hop as small polarons."}}, "run_times": {"this_property": ["r²SCAN+U single point with band energies, 8 runs (44 atoms, 108 k-points, spin-polarised): from 67 s (bands at 18 k-points) to 4.7 min (bands at 160 k-points) on 16 vCPUs (AMD EPYC), summing to 24 min.", "BoltzTraP2, band interpolation and Boltzmann transport (44 atoms, 10 bands, 215 irreducible k-points): 5 s on 4 vCPUs (Intel Xeon).", "Together these used 6.5 vCPU-hours."]}}